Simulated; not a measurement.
{"formula": "Sc12Fe6Sn", "space_group": "Im-3", "property": "magnetic ground state among collinear orders", "method": {"name": "r²SCAN", "program": "dft", "known_error": "On metals of V to Ni other than oxides and halides in our tests, it told rightly whether a magnet has a net moment or is an antiferromagnet in 82 of 96, made strong magnets' net moments 14% too large on average, and gave moments to 13 of 22 that have no magnetic order. Its competing phases and elements may have used any of our builds. Put on one zero, their energies agreed within 0.13 meV per atom in nine of ten, but about one magnetic run in fifty ended in another state."}, "notes": ["The moments are spins alone, and a site's is that within a sphere whose radius is about 0.4 of its atom's shortest bond.", "The values with spin–orbit coupling rest on a further run, with no atom moved and the spins started along c. All the others leave it out.", "Moments that are too large can reverse the polarisation's sign, as they do in iron.", "r²SCAN puts the magnetic metals Cr, Fe and Co too low in energy beside many of their compounds, so one that has been made can seem unstable, most of all where that element is among its competing phases.", "In our tests r²SCAN made most magnetic metals' net moments too large, a few by over half. A weak moment can be several times too large, and even a large one may not be real."], "caution": "Some of these results are doubtful; see the notes after them.", "structure": {"cell": {"a": 9.097}, "sites": [["Sc", "24g", 0, 0.1957, 0.2933], ["Fe", "12e", 0.1173, 0, 0.5], ["Sn", "2a", 0, 0, 0]], "relaxed_in": "r²SCAN", "starting_structure": "a calculated one from the Alexandria database"}, "values": {"magnetic_order": "ferromagnetic", "kind_of_order_is_decided_in_this_method": true, "net_moment_μB_per_formula_unit": 7.73, "magnetisation_T": 0.24, "site_moments_μB": {"Sc": -0.19, "Fe": 2.04, "Sn": 0.04}, "spin_polarisation_at_fermi_level_percent": -17, "with_spin_orbit": {"sizes_of_spin_moments_μB": {"Sc": 0.19, "Fe": 2.04}, "net_spin_moment_μB_per_formula_unit": 7.77}, "without_it_on_the_same_k_points": {"sizes_of_spin_moments_μB": {"Sc": 0.19, "Fe": 2.04}, "net_spin_moment_μB_per_formula_unit": 7.78}, "list_of_orders": [{"order": "parallel spins", "energy_meV_per_magnetic_atom": 0}, {"order": "spins opposed in none of the Fe–Fe pairs at 2.13 Å, 1/3 at 3.64 Å and all at 6.87 Å", "energy_meV_per_magnetic_atom": 45}, {"order": "spins opposed in 1/6 of the Fe–Fe pairs at 2.13 Å, 1/4 at 3.64 Å and 7/12 at 6.87 Å", "energy_meV_per_magnetic_atom": 56}, {"order": "spins opposed in none of the Fe–Fe pairs at 2.13 Å, 2/3 at 3.64 Å and none at 6.87 Å", "energy_meV_per_magnetic_atom": 80}, {"order": "spins opposed in all of the Fe–Fe pairs at 2.13 Å, half at 3.64 Å and none at 6.87 Å", "energy_meV_per_magnetic_atom": 174}]}, "ground_state": {"method": "r²SCAN", "program": "dft", "energy_above_hull_meV_per_atom": 95}, "notes_on_the_results": {"notes": ["By their coarse meshes of k-points, the list's energies can be several meV off.", "The polarisation is averaged over about 0.1 eV, and is negative since it favours the minority spin.", "This is the lowest state found from 13 collinear starts. The list's distances and energies, per Fe, are from rougher runs with fewer k-points, on the structure relaxed from parallel spins. With the two compared states relaxed and with the full k-points, the best other state lies 43 meV per Fe higher. The list leaves out further states, from +95 up."]}}